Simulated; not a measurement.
{"material": "amorphous SiO₂/largely crystalline HfO₂ with an oxide layer of 75% B and 25% Zr", "family": "dipole layers between amorphous silica and largely crystalline hafnia", "design": {"dopant": "B", "codopant": "Zr", "share": 25}, "added_cations_1e14_per_cm2": {"B": 5.44, "Zr": 1.81}, "method": "Learned potentials made this structure. NEP89 quenched the two films, and PET-MAD relaxed them, and then, with every mass set to 25 u, melted the middle of the stack at 5000 K, held it at 3200 K for 4.5 ps, cooled it to 1400 K in 9 ps and then to 100 K, and relaxed it. r²SCAN at 500 eV (PAW, Γ point, dipole correction) then relaxed it for up to 12 steps, towards 0.12 eV/Å. Atoms tagged 0 stayed where the potentials put them, and those tagged 2 moved as one body. The undoped stacks' and crystalline oxides' values were calculated beforehand in the DFT code, with the same PAW files. A threshold shift is the vacuum step of a blank, which is the same stack with a layer of HfO₂, less this stack's.", "check_against_measurements": "This method missed its check: for six elements, differences between mean shifts were 0.32 V off, where 0.25 was allowed and predicting no change gives 0.44. That supports a large change's direction, and not its size. The other quantities are unchecked. No measured shift was compared for B. No measured shift was compared for Zr.", "limits": "There is no silicon channel, gate metal or fixed charge, and the layer was put at the interface by hand. The potentials have no explicit long-range electrostatics. PET-MAD's energies favour large dipoles more than r²SCAN's do, so it probably exaggerates differences between layers. The slab's free faces can set its gap. The melt's height is fixed by an assumed volume for each oxide, which the added thickness mostly repeats.", "note": "This is one small glass. Its step scatters from glass to glass by 0.6 to 1.2 V, depending on the layer, so only the mean of many is a prediction. A state's shares are as the DFT code divides it among the atoms, and another division would give other shares.", "zero_of_the_shifts": "The blank only adds HfO₂ to HfO₂, which should shift nothing, yet its vacuum step lies 0.26 ± 0.05 V from that of the stack with no layer, for an unknown cause. So the zero of these shifts is unsure by about that much, and those from the blank were mostly more negative than the measured ones. This layer's mean shift is negative from the blank and positive from the stack with no layer, so the calculation doesn't show which way it moves a threshold.", "threshold_shift_of_all_cells_V": {"mean": -0.006, "standard_error": 0.083, "cells": 126, "mean_from_the_stack_with_no_layer": 0.252}, "r2SCAN": {"vacuum_step_hafnia_less_silica_eV": -1.491, "slab_gap_eV": 4.107, "highest_filled_state_shares": {"Si": 0.0, "O": 0.94, "Hf": 0.06, "Zr": 0.0, "B": 0.0}, "lowest_empty_state_shares": {"Si": 0.01, "O": 0.33, "Hf": 0.25, "Zr": 0.4, "B": 0.02}, "threshold_shift_V": -0.11, "largest_force_left_eV_per_angstrom": 0.105, "dopants": {"B": {"effective_coordination_number": 2.97, "oxygen_bond_angstrom": 1.374, "share_of_its_oxygens_on_Si": 0.06, "share_of_its_oxygens_on_Hf": 0.69}, "Zr": {"effective_coordination_number": 4.22, "oxygen_bond_angstrom": 2.036, "share_of_its_oxygens_on_Si": 0.11, "share_of_its_oxygens_on_Hf": 0.67}}, "Si_O_Si_bridges": 46, "oxygens_on_one_Si": 4, "O_O_bonds": 0}, "structure_from_the_learned_potentials": {"cell_angstrom": [10.5, 10.5, 29.0], "elements": "Si Si Si Si O Si O O O O O O O O Si O Si O O O O Si Si O Si O Si Si O Si O Si O O Si O O Si Si O Si O O O Si O Si O O O O O O O O Si O O O Si O O O O O O Si O O O Si O O O O Hf Hf Hf O O Hf O Hf O Hf O O Hf O O Hf Hf O O Hf Hf O O Hf Hf O O O O Hf O O Hf O Hf O O Hf O O O O O O O Hf O O O O Hf Hf O O O O O Hf Hf O O O O O O O O Hf Hf O O Zr O O B O B Zr B B O B O O B O O O O O", "tags": "101101010100101010011001100100000010100100011100110111110010110101011110122222222111122111122121111111221112212121212212111211212211122212122222111111111111111111111", "positions_angstrom": [[5.639, 10.218, 13.057], [0.029, 0.477, 6.352], [4.26, 1.2, 11.076], [1.395, 1.106, 10.027], [0.359, 4.674, 5.713], [9.312, 2.489, 11.119], [9.82, 3.483, 7.735], [8.671, 1.162, 11.788], [0.684, 6.24, 7.923], [6.385, 10.48, 14.47], [0.181, 1.954, 5.701], [3.672, 9.9, 8.005], [0.298, 7.503, 10.022], [10.15, 7.222, 5.724], [4.509, 3.865, 9.681], [7.643, 7.976, 5.802], [10.355, 6.11, 9.292], [6.54, 6.491, 7.6], [8.519, 3.264, 5.432], [4.762, 10.407, 10.239], [1.004, 8.454, 12.276], [5.299, 6.483, 8.612], [2.772, 0.63, 7.403], [2.838, 2.648, 14.761], [8.203, 10.143, 11.401], [7.267, 3.893, 7.655], [9.726, 9.904, 8.873], [2.818, 5.132, 11.923], [4.418, 3.445, 8.104], [9.18, 8.419, 6.229], [9.658, 9.838, 5.553], [4.358, 3.107, 6.534], [4.987, 6.878, 5.522], [2.139, 1.494, 8.631], [10.452, 4.935, 11.998], [1.559, 10.446, 6.561], [6.708, 9.898, 11.905], [0.732, 6.16, 6.293], [6.57, 6.749, 6.012], [5.109, 7.953, 9.293], [3.713, 6.039, 6.184], [9.44, 8.628, 7.848], [3.912, 6.239, 7.788], [4.991, 2.505, 10.428], [4.085, 9.207, 9.414], [2.529, 6.58, 11.302], [8.556, 4.02, 8.61], [9.779, 0.637, 7.797], [4.807, 1.047, 12.593], [9.832, 6.358, 12.438], [2.232, 6.563, 5.791], [0.281, 2.15, 10.522], [5.42, 5.241, 9.677], [9.006, 8.928, 12.052], [8.386, 3.101, 9.927], [10.037, 7.957, 12.784], [7.074, 5.351, 5.362], [8.817, 5.601, 8.933], [9.481, 3.664, 12.242], [9.993, 3.36, 6.124], [0.303, 4.99, 10.397], [2.621, 1.15, 11.096], [3.708, 4.437, 5.836], [0.558, 10.191, 9.791], [3.584, 1.677, 6.445], [1.41, 4.642, 12.719], [7.146, 3.866, 6.03], [3.214, 4.232, 10.624], [2.707, 8.786, 10.137], [8.405, 10.003, 9.796], [1.648, 7.872, 10.913], [5.812, 2.971, 5.8], [7.845, 2.952, 19.929], [0.786, 6.763, 23.586], [7.79, 6.763, 23.578], [4.289, 0.144, 22.108], [6.038, 2.808, 23.208], [7.789, 0.146, 22.11], [6.038, 4.279, 21.816], [9.541, 6.808, 21.623], [9.538, 2.808, 23.215], [1.057, 2.946, 19.553], [0.765, 9.834, 17.958], [0.638, 8.292, 19.555], [7.893, 9.768, 18.359], [6.04, 6.807, 21.623], [9.539, 4.279, 21.824], [0.894, 4.552, 18.35], [3.615, 0.508, 15.638], [4.612, 5.508, 19.947], [5.407, 10.254, 16.128], [7.789, 5.394, 22.105], [7.785, 3.956, 23.636], [1.222, 8.479, 16.344], [0.789, 5.396, 22.111], [5.96, 7.058, 19.617], [5.733, 6.489, 17.635], [7.778, 8.085, 19.582], [4.181, 4.729, 18.083], [2.55, 1.327, 19.329], [0.557, 5.619, 20.038], [1.509, 6.383, 15.444], [2.535, 1.559, 21.626], [2.538, 9.532, 21.824], [9.733, 1.949, 19.476], [0.684, 0.439, 19.984], [9.614, 3.433, 17.9], [0.787, 0.146, 22.111], [6.04, 1.556, 21.625], [9.961, 7.162, 16.039], [2.535, 6.81, 21.627], [9.451, 8.516, 17.616], [4.289, 5.395, 22.107], [9.657, 5.192, 15.342], [4.29, 6.761, 23.581], [9.79, 8.112, 14.354], [9.538, 9.53, 21.819], [4.289, 3.954, 23.634], [4.392, 0.596, 20.006], [6.039, 9.528, 21.819], [5.928, 1.776, 19.461], [7.652, 0.397, 20.0], [7.688, 5.394, 19.834], [0.788, 1.514, 23.586], [2.649, 6.17, 18.426], [9.622, 7.079, 19.489], [2.538, 2.808, 23.211], [4.542, 8.294, 19.823], [7.787, 9.205, 23.636], [0.785, 9.206, 23.636], [2.606, 9.571, 18.735], [5.08, 2.249, 15.569], [2.651, 7.75, 19.65], [2.537, 8.058, 23.212], [4.289, 9.203, 23.635], [0.789, 3.956, 23.638], [6.638, 8.646, 17.1], [7.789, 1.513, 23.585], [2.376, 4.186, 17.026], [4.288, 1.512, 23.58], [2.539, 4.281, 21.822], [9.538, 1.559, 21.629], [6.039, 8.057, 23.208], [9.538, 8.057, 23.209], [4.676, 8.498, 15.55], [3.754, 5.108, 13.239], [2.733, 4.596, 14.937], [6.336, 0.63, 17.794], [9.434, 0.548, 18.036], [1.915, 7.71, 15.418], [6.335, 3.858, 18.487], [3.752, 1.807, 15.302], [8.426, 4.57, 16.602], [7.314, 4.114, 19.424], [3.983, 8.556, 14.389], [1.597, 1.094, 17.612], [6.674, 7.252, 16.95], [7.768, 6.639, 16.409], [4.639, 4.55, 15.928], [5.577, 3.533, 15.666], [2.689, 8.13, 14.395], [4.54, 9.013, 13.214], [4.035, 2.831, 18.845], [6.898, 3.748, 15.644], [9.924, 5.957, 17.81]]}, "structure_after_r2SCAN": {"cell_angstrom": [10.5, 10.5, 29.0], "elements": "Si Si Si Si O Si O O O O O O O O Si O Si O O O O Si Si O Si O Si Si O Si O Si O O Si O O Si Si O Si O O O Si O Si O O O O O O O O Si O O O Si O O O O O O Si O O O Si O O O O Hf Hf Hf O O Hf O Hf O Hf O O Hf O O Hf Hf O O Hf Hf O O Hf Hf O O O O Hf O O Hf O Hf O O Hf O O O O O O O Hf O O O O Hf Hf O O O O O Hf Hf O O O O O O O O Hf Hf O O Zr O O B O B Zr B B O B O O B O O O O O", "tags": "101101010100101010011001100100000010100100011100110111110010110101011110122222222111122111122121111111221112212121212212111211212211122212122222111111111111111111111", "positions_angstrom": [[5.729, 10.173, 13.024], [0.029, 0.477, 6.352], [4.276, 1.18, 11.085], [1.406, 1.102, 10.03], [0.359, 4.674, 5.713], [9.331, 2.491, 11.112], [9.82, 3.483, 7.735], [8.713, 1.156, 11.788], [0.684, 6.24, 7.923], [6.531, 10.422, 14.41], [0.181, 1.954, 5.701], [3.672, 9.9, 8.005], [0.327, 7.484, 10.04], [10.15, 7.222, 5.724], [4.514, 3.854, 9.672], [7.643, 7.976, 5.802], [10.361, 6.103, 9.292], [6.54, 6.491, 7.6], [8.519, 3.264, 5.432], [4.774, 10.399, 10.233], [1.088, 8.42, 12.296], [5.299, 6.483, 8.612], [2.772, 0.63, 7.403], [3.077, 2.534, 14.74], [8.266, 10.133, 11.41], [7.267, 3.893, 7.655], [9.726, 9.904, 8.873], [2.839, 5.078, 11.885], [4.418, 3.445, 8.104], [9.18, 8.419, 6.229], [9.658, 9.838, 5.553], [4.358, 3.107, 6.534], [4.987, 6.878, 5.522], [2.139, 1.494, 8.631], [10.48, 4.921, 11.988], [1.559, 10.446, 6.561], [6.759, 9.875, 11.842], [0.732, 6.16, 6.293], [6.57, 6.749, 6.012], [5.123, 7.956, 9.284], [3.713, 6.039, 6.184], [9.44, 8.628, 7.848], [3.912, 6.239, 7.788], [4.991, 2.503, 10.451], [4.096, 9.203, 9.407], [2.581, 6.548, 11.302], [8.556, 4.02, 8.61], [9.779, 0.637, 7.797], [4.843, 0.979, 12.595], [9.882, 6.353, 12.44], [2.232, 6.563, 5.791], [0.302, 2.156, 10.522], [5.421, 5.235, 9.675], [9.082, 8.945, 12.1], [8.393, 3.091, 9.924], [10.112, 7.946, 12.797], [7.074, 5.351, 5.362], [8.817, 5.601, 8.933], [9.493, 3.664, 12.234], [9.993, 3.36, 6.124], [0.302, 4.974, 10.381], [2.636, 1.132, 11.101], [3.708, 4.437, 5.836], [0.563, 10.192, 9.788], [3.584, 1.677, 6.445], [1.441, 4.595, 12.663], [7.146, 3.866, 6.03], [3.184, 4.208, 10.555], [2.726, 8.765, 10.132], [8.427, 9.979, 9.808], [1.693, 7.832, 10.916], [5.812, 2.971, 5.8], [8.218, 2.933, 19.885], [1.18, 6.75, 23.517], [8.183, 6.749, 23.51], [4.683, 0.13, 22.039], [6.432, 2.795, 23.14], [8.182, 0.132, 22.041], [6.432, 4.266, 21.747], [9.935, 6.794, 21.554], [9.932, 2.794, 23.146], [1.411, 2.903, 19.502], [1.146, 9.775, 17.847], [0.999, 8.26, 19.459], [8.249, 9.718, 18.284], [6.434, 6.793, 21.554], [9.933, 4.266, 21.756], [1.219, 4.491, 18.308], [3.844, 0.366, 15.574], [5.002, 5.465, 19.89], [5.656, 10.171, 16.112], [8.183, 5.38, 22.037], [8.178, 3.942, 23.567], [1.532, 8.353, 16.272], [1.183, 5.382, 22.042], [6.322, 7.044, 19.554], [5.999, 6.428, 17.579], [8.136, 8.067, 19.546], [4.547, 4.714, 18.03], [2.921, 1.296, 19.256], [0.945, 5.608, 19.964], [1.698, 6.207, 15.461], [2.929, 1.546, 21.557], [2.931, 9.518, 21.756], [10.088, 1.871, 19.408], [1.076, 0.402, 19.918], [9.963, 3.338, 17.855], [1.18, 0.132, 22.043], [6.434, 1.543, 21.557], [10.207, 7.051, 16.001], [2.929, 6.797, 21.559], [9.771, 8.424, 17.559], [4.682, 5.381, 22.038], [9.87, 5.078, 15.289], [4.684, 6.747, 23.513], [9.933, 8.078, 14.378], [9.931, 9.517, 21.751], [4.683, 3.94, 23.565], [4.78, 0.571, 19.936], [6.433, 9.515, 21.75], [6.303, 1.74, 19.387], [8.066, 0.385, 19.915], [8.063, 5.374, 19.782], [1.182, 1.5, 23.518], [3.028, 6.14, 18.361], [9.978, 7.045, 19.418], [2.932, 2.794, 23.143], [4.897, 8.256, 19.786], [8.181, 9.191, 23.567], [1.179, 9.192, 23.568], [2.981, 9.521, 18.631], [5.308, 2.107, 15.581], [3.008, 7.715, 19.584], [2.931, 8.045, 23.144], [4.683, 9.189, 23.567], [1.182, 3.943, 23.57], [6.949, 8.559, 17.06], [8.182, 1.5, 23.516], [2.722, 4.121, 17.013], [4.682, 1.498, 23.512], [2.932, 4.267, 21.754], [9.932, 1.546, 21.56], [6.433, 8.043, 23.14], [9.931, 8.044, 23.14], [4.931, 8.418, 15.535], [3.838, 4.984, 13.152], [3.012, 4.473, 14.932], [6.689, 0.57, 17.73], [9.818, 0.451, 17.972], [2.182, 7.506, 15.397], [6.755, 3.848, 18.396], [3.978, 1.674, 15.276], [8.693, 4.427, 16.576], [7.701, 4.093, 19.373], [4.234, 8.402, 14.373], [1.963, 1.053, 17.546], [6.963, 7.168, 16.896], [8.044, 6.524, 16.381], [4.944, 4.436, 15.837], [5.848, 3.379, 15.632], [3.008, 7.806, 14.372], [4.708, 8.915, 13.194], [4.438, 2.798, 18.778], [7.174, 3.562, 15.628], [10.214, 5.857, 17.773]]}, "run_times": ["melt and quench of 2 cells with the learned potential PET-MAD, 64 runs (165 atoms): 2,003 to 8,393 s each on 4 vCPUs (AMD EPYC, Intel Xeon).", "r²SCAN relaxation, 128 runs (165 atoms): 113 to 844 s each on 16 vCPUs (AMD EPYC, Intel Xeon).", "HSE06 single point, 4 runs (165 atoms): 447 to 680 s each on 16 vCPUs (AMD EPYC, Intel Xeon)."]}